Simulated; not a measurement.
{"formula": "Pd5AuIn2", "space_group": "Pbam", "property": "optical response and colour of a metal", "method": {"name": "r²SCAN", "program": "dft", "known_error": "In our tests on 21 metals, its reflectance near 633 nm missed the measured one by 4 percentage points in the median, but by 19 to 28 in copper, TiN and AuAl₂, and in an earlier test by 38 in VN."}, "notes": ["The spectrum is that of independent particles, without local fields or spin–orbit coupling. The free electrons' damping isn't calculated, but taken as 0.1 eV. The transitions between bands are smeared by 0.1 eV, and their lifetimes, which would smooth peaks and dips, are left out.", "A reflectance is a flat surface's at normal incidence, and the colour is that of its mirror reflection in daylight. They and ε are means over polarisations. The film is free-standing and has that mean ε, and the sunlight is AM1.5G. The sphere is far smaller than the wavelength, and a value for a range is a mean over photon energy.", "The lowest plasmon is taken as the first energy at which ε₁ rises through zero with an ε₂ under 2, or under 5 if that zero is sharp."], "values": {"unscreened_plasma_energy_of_free_electrons_eV": 4.53, "least_unscreened_plasma_energy_over_polarisations_eV": 4.2, "polarisation_of_plasmon_and_onset": "along b", "lowest_plasmon_eV": null, "interband_onset_eV": null, "reflectance_percent": {"450 nm": 58, "550 nm": 66, "633 nm": 68, "650 nm": 68}, "permittivity_at_633_nm": {"ε1": -13, "ε2": 29}, "interband_ε2": {"0.5 eV": 26, "0.75 eV": 23, "1 eV": 25, "1.25 eV": 32, "1.5 eV": 41, "2 eV": 27, "3 eV": 10, "5 eV": 5.4}, "plasmonic_quality_−ε1/ε2_at_633_nm": 0.44, "colour_CIELAB": {"L*": 85, "a*": 0, "b*": 7, "C*": 7}, "sunlight_absorbed_by_an_opaque_piece_percent": 37, "daylight_through_a_10_nm_film_percent": 21, "width_of_hyperbolic_range_eV": 0.0, "absorption_of_a_small_sphere_in_water_um2_per_um3": {"400 to 700 nm": 17, "700 to 1350 nm": 3.6}, "mean_interband_ε2_from_800_to_2500_nm": 29}, "structure": {"cell": {"a": 5.651, "b": 11.284, "c": 4.098}, "sites": [["Pd", "2a", 0, 0, 0], ["Pd", "4g", 0.0286, 0.2516, 0], ["Pd", "4h", 0.2323, 0.6221, 0.5], ["Au", "2c", 0, 0.5, 0], ["In", "4h", 0.223, 0.8688, 0.5]], "relaxed_in": "r²SCAN", "starting_structure": "a calculated one from the Alexandria database"}, "ground_state": {"method": "r²SCAN", "program": "dft", "energy_above_hull_meV_per_atom": 6, "magnetic_order": "none"}, "notes_on_the_results": {"notes": ["The free electrons' plasma energy is 4.53 eV (4.5 along a, 4.9 along b and 4.2 along c). The plasmon is given for light polarised along b, where the crystal conducts best. That polarisation's ε₁ first rises through zero at 0.92 eV, but with an ε₂ of 28 that is too damped to count as a plasmon. That polarisation has no plasmon up to 24 eV.", "Up to 8 eV, the mean ε₂ of the transitions between bands has a local peak of 41 at 1.5 eV. For light polarised along b, the ε₂ of the transitions between bands is already over 1 at 0.3 eV, the lowest energy that is looked at, so no onset is given.", "The absorption of a small sphere of it in water has no strong, clear peak between 0.5 and 5 eV, but rises to 78 μm² per μm³ by 5 eV. The sphere's plasmon needs ε₁ near −3.5 and a small ε₂.", "From 6.69 eV to 7.81 eV, ε₁ is negative for one polarisation and positive for another, and that is the widest of several such stretches. But to count as hyperbolic it has to be larger in size than ε₂ in both, and no such range is 0.05 eV wide. Within that stretch it comes nearest at 7.64 eV, where ε is 0.10 + 3.8i along a, 0.14 + 3.8i along b and −0.14 + 3.9i along c."]}, "run_times": {"this_property": ["r²SCAN single point with independent-particle optics (16 atoms, 240 k-points, 120-point k-mesh for the optics, 265 bands, k·p interpolation between the k-points): 4.2 min on 4 vCPUs (AMD EPYC)."]}}